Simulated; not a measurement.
{"formula": "Na2CdOsO6", "space_group": "P2_1/c", "property": "orbital make-up of the electronic states", "method": {"name": "r²SCAN, with Löwdin's projections of the states", "program": "our DFT code", "known_error": "In our tests on 61 crystals, our DFT code and VASP agreed within 0.05 eV on a centre and 1 point on a share nine times in ten, but another choice of orbitals often changes a share by 10 to 60% of itself, and typically moves a centre by 0.1 eV, or by 0.3 for an early metal's d and 0.7 for a metal's p."}, "notes": ["Our DFT code projects the states on free atoms' orbitals, made orthogonal by Löwdin's method, and our own script averages over energy, so counts and shares are approximate.", "A shell's centre is the mean energy of the middle 80% of its filled states, over all its element's atoms, and its marks are the means around their 10% and 90% points. Its count includes its share of the bonds, so a formally empty shell has one too.", "What a shell has below the lowest energy that is counted, as in the 2s bands of N, O and F, is left out, so its count can be short.", "In our tests against measurement (in arXiv:1505.05245 and arXiv:2007.11150), r²SCAN put the d states of Zn and Cd 1.6 to 3.2 eV too high.", "Energies are from the valence-band top, and states are counted down to −12 eV, or −17 for Cd 4d. A shell may have gaps between its marks, so its centre is a mean and needn't be a level. Weight in a distant band can pull a mark far out, and the centre too.", "The shares of the highest filled and the lowest empty state are means over any states that are degenerate with them. Those within 0.3 eV can differ, since a flatter band nearby can outweigh that state.", "The rest of the states lies in shells that aren't named, such as most elements' outer s, or in no orbital, as between the atoms. Most metals' empty p shells aren't projected on, so their neighbours' counts and shares take in part of that weight.", "These states are calculated without spin–orbit coupling, which would split Os 5d.", "The remaining notes are on the crystal's structure and ground state.", "The gap of an oxide of Zn, Cd, In or tetravalent Sn in r²SCAN is often half the real one.", "With spin–orbit coupling a gap in r²SCAN is usually too narrow, so it needn't be nearer the real one than the gap without."], "values": {"filled_shells": {"Cd 4d": {"electrons_per_atom": 9.9, "centre_eV": -6.28, "lower_mark_eV": -7.1, "upper_mark_eV": -4.2}, "Os 5d": {"electrons_per_atom": 4.6, "centre_eV": -5.55, "lower_mark_eV": -6.7, "upper_mark_eV": -4.6}, "O 2p": {"electrons_per_atom": 4.9, "centre_eV": -2.16, "lower_mark_eV": -5.8, "upper_mark_eV": -0.3}}, "shares_within_0.3_eV_of_the_valence_band_top_percent": {"O 2p": 95, "Cd 4d": 3, "the rest": 1}, "shares_within_0.3_eV_of_the_conduction_band_bottom_percent": {"O 2p": 49, "Os 5d": 43, "Cd 4d": 1, "the rest": 8}, "shares_of_the_highest_filled_state_percent": {"O 2p": 93, "Cd 4d": 5, "the rest": 1}, "shares_of_the_lowest_empty_state_percent": {"O 2p": 46, "Os 5d": 46, "the rest": 8}}, "structure": {"cell": {"a": 5.47, "b": 5.668, "c": 9.564, "beta": 124.82}, "sites": [["Na", "4e", 0.2627, 0.0545, 0.7483], ["Cd", "2a", 0, 0, 0], ["Os", "2d", 0.5, 0, 0.5], ["O", "4e", 0.1741, 0.0378, 0.2775], ["O", "4e", 0.2724, 0.6749, 0.0482], ["O", "4e", 0.3948, 0.228, 0.0601]], "relaxed_in": "r²SCAN", "starting_structure": "a calculated one from the Alexandria database"}, "ground_state": {"method": "r²SCAN", "program": "our DFT code", "energy_above_hull_meV_per_atom": 13, "magnetic_order": "none"}, "run_times": {"this_property": ["Our DFT code, r²SCAN single point with density of states (20 atoms, 100 k-points, 700-point k-mesh for the density of states): 74 s on 16 vCPUs (Intel Xeon)."]}}